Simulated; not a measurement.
{"formula": "CsCaInS3", "space_group": "Cmcm", "property": "refractive index and optical absorption", "method": {"name": "r²SCAN+rVV10 by independent particles, moved to HSE06's gap, without excitons, local fields, phonons or spin–orbit coupling", "program": "dft", "known_error": "In our tests on 54 crystals with direct gaps over 1.2 eV, it missed the refractive index measured below the gap by 3% on average, while Abbe numbers were about a quarter too high, and absorption near the edge was often only half the measured."}, "notes": ["The onsets share the error of HSE06's gap. In our tests on 150 semiconductors to which it gave 1 to 4 eV, HSE06 missed the measured gap by 0.3 eV on average, and was up to about 1 eV too narrow in ionic ones.", "The remaining notes are on the crystal's structure and ground state.", "The gap in r²SCAN+rVV10 is typically 20 to 30% too narrow, by our tests."], "values": {"refractive_index_at_long_wavelengths": 2.07, "electronic_permittivity": 4.27, "refractive_index_at_589_nm": 2.15, "refractive_index_at_589_nm_by_polarisation": {"along a": 2.14, "along b": 2.11, "along c": 2.19}, "birefringence_at_long_wavelengths": 0.074, "birefringence_at_589_nm": 0.085, "abbe_number": 17, "onset_of_direct_absorption_at_1_per_μm_eV": 3.16, "onset_above_band_gap_eV": 0.09, "onset_of_direct_absorption_at_10_per_μm_eV": 4.62, "direct_absorption_at_589_nm_per_μm": 0, "efficiency_of_an_ideal_solar_cell_0.5_μm_thick_by_direct_absorption_percent": 3.1}, "structure": {"cell": {"a": 4.141, "b": 15.507, "c": 11.021}, "sites": [["Cs", "4c", 0, 0.2626, 0.25], ["Ca", "4a", 0, 0, 0], ["In", "4c", 0, 0.544, 0.25], ["S", "4c", 0, 0.9466, 0.25], ["S", "8f", 0, 0.3806, 0.5593]], "relaxed_in": "r²SCAN+rVV10", "starting_structure": "a calculated one from the Open Quantum Materials Database"}, "ground_state": {"method": "r²SCAN+rVV10", "program": "dft", "energy_above_hull_meV_per_atom": 67, "magnetic_order": "none"}, "notes_on_the_results": {"notes": ["Every transition is moved up by 0.62 eV, which makes the least direct gap 3.07 eV, as in HSE06. That is also its band gap.", "The transition across r²SCAN+rVV10's least direct gap, at Γ, is allowed: its Kane energy 2|p|²/m is 1.08 eV, as a mean over polarisations (3.2 along a, 0.00 along b and 0.00 along c). Another strong transition lies only 0.11 eV higher, and isn't counted.", "Some polarisation reaches 1 per μm at 3.09 eV, and at 3.22 eV all of them do, a spread of 0.13 eV. By axis, it is first reached at 3.09 eV along a, 3.19 eV along b and 3.22 eV along c.", "Up to 10 eV, the mean ε₂, smoothed by 0.1 eV, has peaks of 7.3 at 6.1 eV, 6.8 at 6.9 eV and 7.0 at 7.7 eV.", "Sunlight (AM1.5G) offers 1.5 mA/cm² above the band gap of 3.07 eV, of which a film 500 nm thick on a mirror, with no reflection at its front, absorbs 1.2. With only the radiative loss of a perfect absorber with that gap, a film's efficiency would be 3.1%."]}, "run_times": {"this_property": ["HSE06 single point with band energies (12 atoms, 24 k-points, bands at 2 k-points): 20 s on 16 vCPUs (Intel Xeon).", "r²SCAN+rVV10 single point with independent-particle optics (12 atoms, 81 k-points, 123 bands, k·p interpolation between the k-points): 1.9 min on 4 vCPUs (Intel Xeon).", "r²SCAN+rVV10 single point with independent-particle optics (12 atoms, 81 k-points, 1 k-point for the optics, 33 empty bands): 57 s on 4 vCPUs (Intel Xeon).", "Together these used 17 vCPU-minutes."]}}